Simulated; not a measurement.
{"step": "cyclo[CH2CH2CH2CHCHCH]* → chd* + H*", "abbreviations": {"chd": "1,3-cyclohexadiene, C6H8"}, "face": "Ru(0001)", "about": "Part of a network of reactions for the thermal atomic layer deposition of Ru on itself. The slab was cut from the crystal at rev-vdW-DF2's lattice (a = 2.711, c = 4.276 Å), and is 6.4 Å thick, with its lowest 50% of atoms held. In rev-vdW-DF2's tests of this slab with Cl, CO and an adatom, a finer k-mesh than the energies' moved an energy of adsorption by up to 0.01 eV (0.5%), a wider cell (where the site was the same) by 0.01 eV (0.6%), and more held layers by 0.07 eV (3.3%), where the percentages are of those energies' mean size.", "method": "Plane-wave PAW DFT in our DFT code. rev-vdW-DF2 made the structures and vibrations, from starts that learned potentials proposed, and r²SCAN+rVV10, optB88-vdW and RPBE are single points on those structures. optB88-vdW is close kin to rev-vdW-DF2, so their agreement shows little, and RPBE has no dispersion, so it binds large fragments too weakly. A star marks what is adsorbed. Each fragment is alone in its cell on a clean face, where a film that grows is crowded and rough. Energies are electronic, with no zero-point energy unless they say so. The slab is Ru64, with its lowest 32 atoms held, in a cell of 1.02 nm² by 25 Å, with a dipole correction. Its k-mesh is 2×2 shifted for structures and 3×3 shifted for energies, which are extrapolated from a Gaussian smearing of 0.2 eV. Each energy had a search for lower electronic states. rev-vdW-DF2's also tested for a magnet, and the other methods have spin only where it found one. Wavenumbers are with the slab held still, so by the reduced mass the stretch of a bond to one of its atoms is too low, by up to about half where that atom is much the lighter. Reactants and products are each at their lowest found, and apart, from runs that aren't among those timed here. Atoms count as bonded within 1.22 times the sum of their covalent radii plus 0.1 Å, and hollows of different stacking aren't told apart.", "search": "The learned potential PET-MAD began 18 scans and 40 guesses with the bonds half made, and refined the lowest, which it also tried at 24 other places. DFT tried 3 of the lowest paths, and a lower one may exist. Moves between sites and conformers are taken to be faster than the step. One calculator jumped between all these structures, which is the likely cause of any warning on its trajectory's energy.", "known_errors": ["Against 15 barriers of small molecules on Ru, Rh, Ir and NiAl, derived from measurements (three are those of functionals that match molecular beams, one of them RPBE), the mean absolute error was 0.41 eV (46% of the mean size) in rev-vdW-DF2, 0.50 (55%) in r²SCAN+rVV10, 0.35 (39%) in optB88-vdW and 0.16 (18%) in RPBE. On average rev-vdW-DF2 put the 7 from the gas 0.56 eV (77%) too low, the 5 splittings on the surface 0.29 eV (31%) too low and the 3 recombinations 0.28 eV (22%) too high. In rev-vdW-DF2, 29 differences between them of over 0.2 eV (0.87 on average) were 58% off, and 86% had the right sign. So rev-vdW-DF2 missed our pass mark (0.2 eV and 25%, with differences under 50% off and 85% right in sign). RPBE met it. Trends between faces are barely tested. No measured case had a halogen, a precursor or a large ligand, or was on Mo or a silicide.", "A random 162 steps were searched again on PET-MAD alone, about three times as hard and from another seed. In rev-vdW-DF2 its top was over 0.1 eV lower (about 14% of a typical barrier) in 24, and that much higher in 11. Only 10 of the lower ones were converged saddles that lead to the products, and those were at most 0.5 eV lower.", "As a test of the program alone, VASP made r²SCAN+rVV10 single points on the same structures for 1099 steps of smaller fragments without spin. Its barriers differed from our DFT code's by a mean 0.004 eV (0.6% of their mean size), and by at most 0.03."], "outcome": "The top is a saddle that was converged on DFT's forces, with a negative curvature along its mode. DFT relaxations from its two sides gave the structures before and after it. Those could stop at 0.05 eV/Å, so either may be a shelf and no true minimum.", "top_above_the_reactants_eV": {"rev-vdW-DF2": 0.46, "r²SCAN+rVV10": 0.44, "optB88-vdW": 0.56, "RPBE": 0.61, "range": "0.17 eV, 33% of their mean size (0.12 eV without RPBE)"}, "reaction_energy_eV": {"rev-vdW-DF2": -0.26, "r²SCAN+rVV10": -0.34, "optB88-vdW": -0.14, "RPBE": -0.05, "range": "0.29 eV, 147% of their mean size (0.20 eV without RPBE)", "signs": "agree"}, "rates": {"about": "By transition-state theory, at kT/h over the highest in free energy of the top and the two sides, with no tunnelling, diffusion or count of equivalent paths. Where two fragments meet, a constant is per site, and is to be multiplied by both coverages. The adsorbate's atoms vibrate harmonically on a rigid slab, with imaginary modes and those under 50 cm⁻¹ raised to that, which understates the entropy of what is loosely bound.", "°C": [200, 300, 400], "forward": {"rev-vdW-DF2_zero_point_change_to_the_top_eV": -0.13, "rev-vdW-DF2_prefactor_over_the_top_at_300_°C_per_s": "8.4e+12", "log10_rate_constant_per_s": {"rev-vdW-DF2": [9.4, 10.1, 10.6], "r²SCAN+rVV10": [9.6, 10.2, 10.7], "optB88-vdW": [8.3, 9.1, 9.7], "RPBE": [7.8, 8.7, 9.4], "range": [1.8, 1.5, 1.3], "range_without_RPBE": [1.3, 1.1, 1.0]}}, "backward": {"rev-vdW-DF2_zero_point_change_to_the_top_eV": 0.01, "rev-vdW-DF2_prefactor_over_the_top_at_300_°C_per_s": "1.0e+13", "log10_rate_constant_per_s": {"rev-vdW-DF2": [5.2, 6.6, 7.6], "r²SCAN+rVV10": [4.6, 6.1, 7.2], "optB88-vdW": [5.3, 6.7, 7.7], "RPBE": [5.9, 7.2, 8.1], "range": [1.3, 1.1, 0.9], "range_without_RPBE": [0.7, 0.6, 0.5]}}}, "in_rev-vdW-DF2": {"apart": {"cyclo[CH2CH2CH2CHCHCH]*": "C to 3 Ru; C to 1 Ru (×2); H to 1 Ru", "chd*": "C to 1 Ru (×3); C to 2 Ru; H to 1 Ru", "H*": "H to 3 Ru"}, "along_the_path": {"before": {"eV_against_the_top_on_the_structures_mesh": -0.04, "parting_C5–H7_Å": 1.21, "bonded": "C to 1 Ru (×3); C to 2 Ru; H to 1 Ru (×2)"}, "top": {"eV_against_the_top_on_the_structures_mesh": 0.0, "parting_C5–H7_Å": 1.43, "bonded": "C to 1 Ru (×3); C to 2 Ru; H to 1 Ru (×2)"}, "after": {"eV_against_the_top_on_the_structures_mesh": -0.5, "parting_C5–H7_Å": 2.37, "bonded": "C to 1 Ru (×4); H to 3 Ru; H to 1 Ru"}}, "at_the_top": {"bonds_to_the_slab_Å": {"C1–Ru(s)": [2.17], "C3–Ru(s)": [2.33, 2.5], "C5–Ru(s)": [2.29], "H7–Ru(s)": [1.72], "H12–Ru(s)": [1.91], "C14–Ru(s)": [2.26]}, "own_bonds_Å": {"C1–C3": 1.46, "C3–C5": 1.47, "C5–C8": 1.52, "C8–C11": 1.53, "C11–H12": 1.15, "C1–C14": 1.43, "C11–C14": 1.52}, "bader_charge_e": -0.28, "bader_charges_e": {"C1": -0.11, "C3": -0.17, "C5": -0.08, "C8": 0.06, "C11": 0.02, "C14": -0.13}, "work_function_eV": {"clean": 5.3, "with_it": 4.05}, "d_band_centre_of_the_bonded_atoms_when_clean_eV": -1.46, "largest_move_of_a_slab_atom_Å": 0.14, "wavenumbers_cm-1": "697i 74 91 101 211 244 295 393 422 462 500 561 596 692 778 816 835 848 888 918 951 982 1046 1086 1108 1121 1133 1185 1228 1279 1302 1332 1350 1388 1419 1480 1704 2389 2853 2912 2940 2969 3006 3027 3038", "structure_Å": "C1 0.00 0.00 2.17; H2 0.72 -0.76 2.49; C3 -1.40 -0.40 2.03; H4 -1.61 -1.48 2.21; C5 -2.46 0.53 2.43; H6 -3.33 0.03 2.86; H7 -3.23 1.25 1.47; C8 -1.97 1.72 3.25; H9 -2.77 2.46 3.37; H10 -1.72 1.33 4.26; C11 -0.73 2.38 2.66; H12 -1.08 3.16 1.90; H13 -0.28 3.07 3.39; C14 0.34 1.39 2.22; H15 1.35 1.62 2.56; Ru(s) 0.33 0.60 0.11; Ru(s) -1.07 -1.83 0.00; Ru(s) -2.42 0.50 0.14; Ru(s) -1.06 2.93 0.00"}}, "run_times": ["a search for a fragment's poses with the learned potential PET-MAD (79 atoms): 223 s on 16 vCPUs (AMD EPYC).", "a search for a step's saddles with the learned potential PET-MAD (79 atoms): 605 s on 16 vCPUs (AMD EPYC).", "rev-vdW-DF2 search for a saddle and its ends in our DFT code, with the learned potential PET-MAD choosing the steps (79 atoms): 719 s on 16 vCPUs (AMD EPYC).", "rev-vdW-DF2 relaxation of a slab in our DFT code (64 atoms): 29 s on 16 vCPUs (AMD EPYC).", "rev-vdW-DF2 single point on a slab in our DFT code, with a search for lower electronic states, 3 runs (64 to 79 atoms): 18 to 319 s each on 16 vCPUs (AMD EPYC).", "r²SCAN+rVV10 single point on a slab in our DFT code, with a search for lower electronic states, 2 runs (64 to 79 atoms): 115 to 151 s each on 16 vCPUs (AMD EPYC).", "optB88-vdW single point on a slab in our DFT code, with a search for lower electronic states, 2 runs (64 to 79 atoms): 35 to 52 s each on 16 vCPUs (AMD EPYC).", "RPBE single point on a slab in our DFT code, with a search for lower electronic states, 2 runs (64 to 79 atoms): 31 to 41 s each on 16 vCPUs (AMD EPYC).", "rev-vdW-DF2 force constants of an adsorbate by finite differences in our DFT code, 3 runs (79 atoms): 375 to 446 s each on 16 vCPUs (AMD EPYC)."]}